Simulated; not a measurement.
{"formula": "Li6O(PO4)Br", "space_group": "F-43m", "property": "second-order optical susceptibility", "method": {"name": "r²SCAN perturbation theory to third order, for the electrons at low frequency with the ions held", "program": "The DFT code, with our own scripts for the figures over directions", "known_error": "In our tests on 17 crystals with gaps over 1.5 eV in r²SCAN, a main entry was typically 15% from the one measured with infrared light and at worst 3 times it, in NaNO₂, and small entries were far rougher."}, "notes": ["The response has local fields but no excitons, and keeps r²SCAN's own gap, which is about 6.2 eV on its k-mesh, though a mesh can miss the band edges.", "d is half of χ⁽²⁾, in Voigt's notation with x, y and z along a, b and c. Symmetry, and Kleinman's at low frequency, gives the entries that aren't listed, and all change sign in the inverted crystal.", "A powder's d is Kurtz and Perry's root mean square over orientations, which ignores phase matching. The largest d is a size, without its sign.", "Miller's ratio is the powder's d over the cube of the mean linear susceptibility.", "A direction in square brackets is a lattice vector's.", "The remaining notes are on the crystal's structure and ground state.", "The gap in r²SCAN is typically 20 to 30% too narrow, by our tests."], "values": {"powder_d_pm_per_V": 0.12, "largest_d_with_pump_and_harmonic_polarised_alike_pm_per_V": 0.16, "light_polarised_for_that_d": "along [111]", "d_pm_per_V": {"d14": -0.14}, "refractive_index": 1.653, "miller_ratio_pm_per_V": 0.022}, "structure": {"cell": {"a": 8.271}, "sites": [["Li", "24f", 0.2329, 0, 0], ["P", "4c", 0.25, 0.25, 0.25], ["O", "4a", 0, 0, 0], ["O", "16e", 0.3579, 0.3579, 0.3579], ["Br", "4d", 0.75, 0.75, 0.75]], "relaxed_in": "r²SCAN", "starting_structure": "a calculated one from the Materials Project"}, "ground_state": {"method": "r²SCAN", "program": "dft", "energy_above_hull_meV_per_atom": 0, "magnetic_order": "none"}, "run_times": {"this_property": ["r²SCAN DFPT Raman tensors and χ⁽²⁾ with their ground state (13 atoms, 3×3×3 k-mesh, 4×4×4 k-mesh for the density and further k-points of its own for the field's response): 12 s on 16 vCPUs (AMD EPYC)."]}}